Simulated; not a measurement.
{"formula": "BaCaGe4", "space_group": "Immm", "property": "relaxed structure and formation energy", "method": {"name": "r²SCAN", "program": "dft", "known_error": "On alloys and other crystals with few anions or none in our tests, it missed measured formation enthalpies by 0.05 eV per atom and volumes by 1.5% on average. Its competing phases and elements may have used any of our builds. Put on one zero, their energies agreed within 0.13 meV per atom in nine of ten, but about one magnetic run in fifty ended in another state."}, "notes": ["A learned potential took the relaxation's first steps, and DFT finished it. No distortion of lower symmetry was looked for, except any that an order of spins or orbitals brings, so the crystal may be unstable against one.", "The hull is built from a list of measured and predicted phases of these elements, in the same method. Most of those were relaxed by a learned potential and then loosely by DFT, which in a few left the potential's cell as it was.", "The states at the Fermi level are averaged over about 0.1 eV.", "The formation energy is relative to bcc Ba, fcc Ca and diamond Ge.", "Our list of phases has no other structure of this formula, so none was compared."], "values": {"formation_energy_eV_per_atom": -0.467, "energy_above_hull_meV_per_atom": 128, "cohesive_energy_eV_per_atom": 3.74, "band_gap_eV": 0.0, "states_at_fermi_level_per_eV_per_atom": 0.37, "unenhanced_sommerfeld_coefficient_mJ_per_K2_per_mol_of_atoms": 0.88, "density_g_per_cm3": 5.0, "volume_Å3_per_atom": 25.93, "magnetic_order": "none", "dimensions_of_bonding": 3, "is_polar": false, "nearest_neighbours_Å": {"Ge–Ge": 2.52, "Ca–Ge": 3.23, "Ba–Ge": 3.49}, "neighbours": {"Ba": "12 Ge (4 at 3.49 and 8 at 3.53 Å) and 2 Ba at 4.05 Å", "Ca": "12 Ge (8 at 3.23 and 4 at 3.77 Å)", "Ge": "3 Ge (2 at 2.52 and 1 at 2.64 Å), 3 Ca (2 at 3.23 and 1 at 3.77 Å) and 3 Ba (1 at 3.49 and 2 at 3.53 Å)"}, "lowest_mixture_of_other_formulas": [{"formula": "BaGe2", "space_group": "Pnma", "share_of_atoms": 0.5, "formation_energy_eV_per_atom": -0.631, "structure_is_from": "the Materials Project"}, {"formula": "CaGe2", "space_group": "R-3m", "share_of_atoms": 0.5, "formation_energy_eV_per_atom": -0.56, "structure_is_from": "the Materials Project"}], "energy_above_that_mixture_meV_per_atom": 128}, "structure": {"cell": {"a": 4.052, "b": 8.161, "c": 9.408}, "sites": [["Ba", "2a", 0, 0, 0], ["Ca", "2c", 0.5, 0.5, 0], ["Ge", "8l", 0, 0.3381, 0.2272]], "relaxed_in": "r²SCAN", "before_relaxation": {"source": "a calculated one from the Alexandria database", "space_group": "Immm", "cell": {"a": 4.119, "b": 8.277, "c": 9.345}, "sites": [["Ba", "2a", 0, 0, 0], ["Ca", "2c", 0.5, 0.5, 0], ["Ge", "8l", 0, 0.3384, 0.2288]]}}, "notes_on_the_results": {"notes": ["No moments survive from a start with parallel spins."]}, "run_times": {"relaxation_and_ground_state": ["The learned potential PET-MAD, first guess at the structure, which DFT may not use (6 atoms): 11 s on 4 vCPUs (AMD EPYC).", "r²SCAN single point, 4 runs (6 atoms): from 7 s (72 k-points, spin-polarised) to 18 s (576 k-points) on 4 vCPUs (Intel Xeon), summing to 47 s.", "r²SCAN relaxation, 2 runs (6 atoms): 14 s (288 k-points, 7 steps) and 22 s (576 k-points, 6 steps) on 16 vCPUs (Intel Xeon).", "r²SCAN single point with band energies (6 atoms, 320 k-points, bands at 218 k-points): 7 s on 16 vCPUs (Intel Xeon).", "Together these used 15 vCPU-minutes."]}}